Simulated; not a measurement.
{"formula": "CuNi3O4", "space_group": "Cmmm", "property": "lattice thermal conductivity", "of": {"temperature_K": 300}, "method": {"name": "the phonons' Boltzmann equation with three-phonon, four-phonon and isotope scattering but none by spins, and wave-like tunnelling between branches, on forces from r²SCAN+U", "program": "The DFT code, phono3py 4.13 and FourPhonon 1.3, with our own scripts for the force constants", "known_error": "In our test of r²SCAN near 300 K on 44 crystals that are bonded in three dimensions, it lay typically 13% above single crystals' measured values and 50% above polycrystals', and one in ten was off by a factor of 2. None of those was a metal or a magnet, or held hydrogen."}, "notes": ["The crystal is taken as perfectly ordered, and any mixing of its elements on one kind of site, as in a solid solution, would usually lower the conductivity, and greatly if their masses differ widely.", "The conductivity is a mean over directions, for the perfect lattice as it is at 0 K, whether or not that survives to this temperature.", "The force constants were fitted to the forces in 68 randomly displaced supercells, with Born charges found by perturbation theory with PBEsol+U, on the crystal as relaxed in that, with a U of 7 eV on Cu and 6.2 eV on Ni.", "The strongest bonds set the cubic forces' share, which says little of a loosely held atom.", "The carriers' medians are weighted by the heat that each mode carries, and that of the free path needn't be the product of the other two. These medians follow whichever modes still carry the heat, so more scattering can raise them.", "Branches are counted from the lowest at each wavevector.", "The phonons' mesh has 1,530 wavevectors, and a listed mode's share of the heat is that of all its equivalent wavevectors together. The modes nearest Γ also stand for the longer waves that the mesh misses, so their shares, and those of the lowest frequencies, depend on the mesh.", "Tunnelling between branches is in the conductivity, and is left out of the shares of the heat and of the medians.", "The grains' walls are taken to scatter every phonon. The values by axis within one grain have the bulk crystal's tunnelling.", "An element's sites are numbered in the order in which the structure lists them.", "The heat capacity and the diffusivity too are the vibrations' alone.", "Wavevectors q are in the reciprocal axes of the conventional cell. After ≡ comes the shortest equivalent one.", "The remaining notes are on the crystal's structure and ground state.", "r²SCAN binds monovalent Cu in oxides too weakly against divalent Cu and the metal, by about 0.1 eV for each Cu atom in our test against measurement. So it makes Cu₂O unstable against CuO and Cu, though the real one is stable.", "r²SCAN+U can choose the wrong magnetic order, or give one to a crystal that really has none."], "caution": "The crystal's structure or ground state is in some doubt; see the notes after the results.", "values": {"conductivity_W_per_m_K": 17, "conductivity_by_axis_W_per_m_K": {"a": 18, "b": 11, "c": 21}, "isotopically_pure_conductivity_W_per_m_K": 17, "conductivity_in_100_nm_grains_W_per_m_K": 9.3, "conductivity_by_axis_within_one_100_nm_grain_W_per_m_K": {"a": 10, "b": 5.7, "c": 12}, "frequency_below_which_heat_is_carried_in_100_nm_grains_cm-1": {"50%": 132, "90%": 272}, "percent_of_heat_by_the_lowest_three_branches_in_100_nm_grains": 58, "lattice_thermal_diffusivity_mm2_per_s": 4.6, "isochoric_heat_capacity_MJ_per_m3_K": 3.65, "heat_carriers": {"median_free_path_nm": 71, "median_speed_km_per_s": 3.3, "median_lifetime_ps": 16, "percent_of_heat_capacity_that_carries_half_the_heat": 0.6}, "frequency_below_which_heat_is_carried_cm-1": {"50%": 80, "90%": 224}, "percent_of_heat_by_frequency_cm-1": {"0 to 50": 33, "50 to 100": 25, "100 to 150": 17, "150 to 200": 10, "200 to 250": 7, "250 to 300": 3, "over 300": 5}, "percent_of_heat_by_branch": {"1": 32, "2": 27, "3": 17, "4": 3, "5": 3, "6": 3, "7 to 24": 16}, "modes_that_carry_the_most_heat": [{"branch": 2, "at": "q = (1/9, 0, 1/17)", "equivalent_wavevectors": 4, "frequency_cm-1": 35, "speed_km_per_s": 3.8, "lifetime_ps": 290, "percent_of_heat": 5.8}, {"branch": 2, "at": "q = (0, 1/5, 0)", "equivalent_wavevectors": 2, "frequency_cm-1": 25, "speed_km_per_s": 3.3, "lifetime_ps": 360, "percent_of_heat": 3.6}, {"branch": 1, "at": "q = (0, 0, 1/17)", "equivalent_wavevectors": 2, "frequency_cm-1": 23, "speed_km_per_s": 3.4, "lifetime_ps": 350, "percent_of_heat": 3.3}, {"branch": 1, "at": "q = (1/9, 0, 0)", "equivalent_wavevectors": 2, "frequency_cm-1": 21, "speed_km_per_s": 3.3, "lifetime_ps": 380, "percent_of_heat": 3.1}, {"branch": 1, "at": "q = (0, 1/5, 0)", "equivalent_wavevectors": 2, "frequency_cm-1": 25, "speed_km_per_s": 3.3, "lifetime_ps": 280, "percent_of_heat": 2.9}, {"branch": 1, "at": "q = (1/9, 0, 1/17)", "equivalent_wavevectors": 4, "frequency_cm-1": 31, "speed_km_per_s": 3.3, "lifetime_ps": 170, "percent_of_heat": 2.6}, {"branch": 3, "at": "q = (0, 0, 1/17)", "equivalent_wavevectors": 2, "frequency_cm-1": 50, "speed_km_per_s": 7.3, "lifetime_ps": 53, "percent_of_heat": 2.3}, {"branch": 3, "at": "q = (1/9, 0, 0)", "equivalent_wavevectors": 2, "frequency_cm-1": 47, "speed_km_per_s": 7.3, "lifetime_ps": 58, "percent_of_heat": 2.3}], "heat_capacity_weighted_anharmonic_linewidth_percent_of_frequency": 2.0, "cubic_forces_at_classical_thermal_displacements_percent_of_harmonic": 18, "four_phonon_percent_of_heat_carrying_phonons_scattering": 13, "tunnelling_percent_of_conductivity": 3}, "structure": {"cell": {"a": 5.825, "b": 8.785, "c": 2.901}, "sites": [["Cu", "2a", 0, 0, 0], ["Ni", "2b", 0.5, 0, 0], ["Ni", "4f", 0.25, 0.25, 0.5], ["O", "4h", 0.236, 0, 0.5], ["O", "4i", 0, 0.2718, 0]], "relaxed_in": "r²SCAN+U (U = 2.4 eV on Ni)", "starting_structure": "a calculated one from the Materials Project"}, "ground_state": {"method": "r²SCAN+U", "program": "dft", "energy_above_hull_meV_per_atom": 48, "magnetic_order": "antiferromagnetic", "kind_of_order_is_decided_in_this_method": false}, "notes_on_the_results": {"notes": ["The forces are those of the antiferromagnetic state that was calculated, at 0 K. Its spins then have less symmetry than the crystal, so the fit averages the force constants over their domains, and misses the harmonic forces by 1.5%. Heat that the spins carry is left out, and so is their scattering of phonons. That scattering would lower the lattice's part, above all where the spins are disordered. In our test at 300 K, MnF₂, MnO and MnTe, and NiO and Fe₂O₃ with a U, came out at 0.7 to 1.4 times their measured conductivities, but Cr₂O₃ at 3.4 times.", "The conductivity would be 17% higher without four-phonon scattering, and 1% lower in the relaxation-time approximation.", "Our own correction for the longest sound waves, which phono3py's mesh samples poorly, gives 13% of the conductivity.", "Tunnelling isn't calculated again for the mean values without four-phonon scattering, with one isotope of each element and in grains, but is held at 0.46 W/(m K).", "By the fitted force constants, the lowest optical mode at Γ is 157 cm⁻¹, moving the atoms mostly along b, with 63% of its kinetic energy on Cu and 28% on Ni (16% on Ni1 and 12% on Ni2); and the lowest mode of the waves that double the cell, at the zone-boundary point q = (1, 0, 0) ≡ (0, 1, 0), is 108 cm⁻¹, moving the atoms mostly along c, with 54% of its kinetic energy on Cu, 29% on Ni (29% on Ni1) and 17% on O (16% on O1).", "A separate calculation of its harmonic spectrum, by frozen waves, found no imaginary mode at its own wavevectors.", "The remaining notes are on the crystal's structure and ground state.", "The magnetic order is undecided, since the lowest states are too close to rank with confidence.", "The gap depends on the order: in r²SCAN+U and on the same k-points, another state, with a net moment of 1.0 μB per formula unit, has a gap that is 0.07 eV narrower.", "The crystal has moments on Cu, which has no U, and in our tests on such compounds the gap in r²SCAN+U was typically a third of HSE06's."]}, "run_times": {"this_property": ["Drawing of randomly displaced supercells: 2 s on 4 vCPUs (Intel Xeon).", "r²SCAN+U single point, 72 runs (spin-polarised): from 24 s (48 atoms, 12 k-points) to 2.3 min (80 atoms, 9 k-points) on 16 vCPUs, summing to 70 min.", "PBEsol+U single point, 4 runs (16 atoms, spin-polarised): from 10 s (48 k-points, light settings) to 19 s (4×4×4 k-mesh) on 4 vCPUs (AMD EPYC), summing to 56 s.", "PBEsol+U single point, 2 runs (16 atoms, spin-polarised): 15 s (384 k-points) and 16 s (245 k-points) on 16 vCPUs (AMD EPYC).", "PBEsol+U search for the lowest filling of the orbitals, 2 runs (16 atoms, 16 k-points, spin-polarised, light settings): 5 to 12 s each on 4 vCPUs (AMD EPYC).", "PBEsol+U relaxation (16 atoms, 5×5×5 k-mesh, spin-polarised, 5 steps): 19 s on 16 vCPUs (AMD EPYC).", "PBEsol+U single point with band energies, 3 runs (16 atoms, 245 k-points, spin-polarised): from 14 s (bands at 46 k-points) to 24 s (bands at 240 k-points) on 16 vCPUs (AMD EPYC), summing to 52 s.", "PBEsol+U DFPT permittivity and Born charges with their ground state (16 atoms, 144 k-points, 288-point k-mesh for the field's response in a reduced basis, spin-polarised): 5.5 min on 16 vCPUs (AMD EPYC).", "phono3py and FourPhonon, phonon Boltzmann transport with three-phonon scattering and randomly sampled four-phonon processes, after a fit of force constants to given forces (8 atoms, 1,530 three-phonon q-points): 3.4 min on 16 vCPUs (Intel Xeon).", "Together these used 22 vCPU-hours."]}}